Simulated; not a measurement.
{"formula": "Li2CdZrF8", "space_group": "I-4", "property": "band gap", "method": {"name": "HSE06, without phonons or spin–orbit coupling, but for the values that name the coupling", "program": "dft"}, "notes": ["HSE06's band edges were sought on its k-mesh, at points where the ground state's bands lie at or near their edges, and where its own levels pointed to a narrower gap. So a place that symmetry doesn't fix is usually taken from those bands, and is only rough.", "Coordinates of k are in the reciprocal axes of the conventional cell."], "values": {"band_gap_eV": 8.27, "gap_type": "indirect, but nearly direct", "valence_top_at": "near k = (0.44, 0.28, 0.44)", "conduction_bottom_at": "zone-boundary point k = (0, 0, 1)", "least_direct_gap_eV": 8.28, "least_direct_gap_at": "zone-boundary point k = (0, 0, 1)", "band_gap_with_spin_orbit_eV": 8.26}, "structure": {"cell": {"a": 5.084, "c": 10.509}, "sites": [["Li", "2a", 0, 0, 0], ["Li", "2c", 0, 0.5, 0.25], ["Cd", "2b", 0, 0, 0.5], ["Zr", "2d", 0, 0.5, 0.75], ["F", "8g", 0.1515, 0.287, 0.912], ["F", "8g", 0.1847, 0.7833, 0.3212]], "relaxed_in": "r²SCAN", "starting_structure": "a calculated one, made by putting other elements into a structure from the Materials Project or the Crystallography Open Database and relaxing it with the learned potential PET-OMat"}, "ground_state": {"method": "r²SCAN", "program": "dft", "energy_above_hull_meV_per_atom": 0, "band_gap_eV": 6.69, "magnetic_order": "none"}, "notes_on_the_results": {"notes": ["The gap with spin–orbit coupling is HSE06's, less the 0.01 eV that the coupling takes from the gap in r²SCAN on this structure."], "on_the_method": {"known_error": "In our tests on 19 halides to which it gave over 6 eV, HSE06 was 2 eV narrower than the measured gap on average."}}, "run_times": {"this_property": ["HSE06 single point with band energies (12 atoms, 4×4×4 k-mesh, bands at 2 k-points): 10 s on 16 vCPUs (AMD EPYC).", "r²SCAN+SOC single point with band energies (12 atoms, 75 k-points, with a search for the band edges over many further k-points): 20 s on 16 vCPUs (Intel Xeon).", "Together these used 8.0 vCPU-minutes.", "Of these, the runs added for a study of the band edges with spin–orbit coupling (methods run: r²SCAN+SOC) used 5.3 vCPU-minutes.", "A calculation may also rest on runs that weren't added for it."]}}